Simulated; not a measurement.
{"material": "amorphous SiO₂/largely crystalline HfO₂ with an oxide layer of 75% Al and 25% Ga", "family": "dipole layers between amorphous silica and largely crystalline hafnia", "design": {"dopant": "Ga", "codopant": "Al", "share": 75}, "added_cations_1e14_per_cm2": {"Al": 5.44, "Ga": 1.81}, "method": "Learned potentials made this structure. NEP89 quenched the two films, and PET-MAD relaxed them, and then, with every mass set to 25 u, melted the middle of the stack at 5000 K, held it at 3200 K for 4.5 ps, cooled it to 1400 K in 9 ps and then to 100 K, and relaxed it. r²SCAN at 500 eV (PAW, Γ point, dipole correction) then relaxed it for up to 12 steps, towards 0.12 eV/Å. Atoms tagged 0 stayed where the potentials put them, and those tagged 2 moved as one body. The undoped stacks' and crystalline oxides' values were calculated beforehand in the DFT code, with the same PAW files. A threshold shift is the vacuum step of a blank, which is the same stack with a layer of HfO₂, less this stack's.", "check_against_measurements": "This method missed its check: for six elements, differences between mean shifts were 0.32 V off, where 0.25 was allowed and predicting no change gives 0.44. That supports a large change's direction, and not its size. The other quantities are unchecked. Measured with Al alone, in other stacks: +40 mV for each 10¹⁴/cm² (Suarez-Segovia et al., IEEE Electron Device Letters), and +0.12 V for 0.56 nm of its oxide (Zheng et al., IEEE Transactions on Electron Devices, 2022). No measured shift was compared for Ga.", "limits": "There is no silicon channel, gate metal or fixed charge, and the layer was put at the interface by hand. The potentials have no explicit long-range electrostatics. PET-MAD's energies favour large dipoles more than r²SCAN's do, so it probably exaggerates differences between layers. The slab's free faces can set its gap. The melt's height is fixed by an assumed volume for each oxide, which the added thickness mostly repeats.", "note": "This is one small glass. Its step scatters from glass to glass by 0.6 to 1.2 V, depending on the layer, so only the mean of many is a prediction. A state's shares are as the DFT code divides it among the atoms, and another division would give other shares.", "zero_of_the_shifts": "The blank only adds HfO₂ to HfO₂, which should shift nothing, yet its vacuum step lies 0.26 ± 0.05 V from that of the stack with no layer, for an unknown cause. So the zero of these shifts is unsure by about that much, and those from the blank were mostly more negative than the measured ones.", "threshold_shift_of_all_cells_V": {"mean": 0.193, "standard_error": 0.076, "cells": 128, "mean_from_the_stack_with_no_layer": 0.458}, "r2SCAN": {"vacuum_step_hafnia_less_silica_eV": -1.791, "slab_gap_eV": 4.078, "highest_filled_state_shares": {"Si": 0.02, "O": 0.96, "Hf": 0.02, "Al": 0.0, "Ga": 0.0}, "lowest_empty_state_shares": {"Si": 0.0, "O": 0.48, "Hf": 0.38, "Al": 0.02, "Ga": 0.13}, "threshold_shift_V": 0.524, "largest_force_left_eV_per_angstrom": 0.1, "dopants": {"Al": {"effective_coordination_number": 3.97, "oxygen_bond_angstrom": 1.776, "share_of_its_oxygens_on_Si": 0.45, "share_of_its_oxygens_on_Hf": 0.6}, "Ga": {"effective_coordination_number": 4.81, "oxygen_bond_angstrom": 1.954, "share_of_its_oxygens_on_Si": 0.11, "share_of_its_oxygens_on_Hf": 0.78}}, "Si_O_Si_bridges": 40, "oxygens_on_one_Si": 16, "O_O_bonds": 0}, "structure_from_the_learned_potentials": {"cell_angstrom": [10.5, 10.5, 28.0], "elements": "Si O Si O O O O O O Si O O Si O O O Si O O O Si O O O Si O O O O O Si O Si Si Si Si Si Si O O O O O Si Si O O O Si O O Si O Si Si O O Si O Si O O O O Si O O O O O Si O O O O Hf O O O O Hf O O Hf O Hf Hf O O O O O Hf O Hf O Hf O Hf Hf Hf O Hf O Hf O Hf O Hf O O Hf O O Hf O Hf O O O O O O Hf Hf Hf Hf O O O O Hf O O O O O O O O O Hf O O Al Al O O O O Al O O O Al O O Al Ga Al Ga O O O", "tags": "11010110011110111000000011111010111100011100100100101001100110111001000112222112122212121111211211121212221122211211221112111221122222221111221211111111111111111111", "positions_angstrom": [[9.466, 2.878, 15.662], [9.773, 1.692, 14.632], [9.562, 9.841, 6.299], [1.002, 8.742, 12.464], [8.583, 8.67, 5.691], [0.492, 6.405, 13.998], [4.286, 2.084, 11.461], [3.155, 3.699, 7.855], [9.185, 4.072, 5.595], [3.675, 6.729, 10.759], [4.764, 9.91, 11.838], [10.221, 0.062, 10.987], [7.533, 7.633, 9.469], [2.905, 9.26, 7.587], [3.719, 0.184, 9.612], [6.481, 2.808, 10.401], [2.962, 9.314, 9.174], [1.441, 1.63, 7.29], [7.373, 2.01, 5.774], [2.531, 6.176, 7.304], [7.741, 3.559, 6.226], [5.068, 5.57, 7.584], [2.299, 7.861, 5.364], [6.284, 1.317, 8.046], [3.877, 5.732, 15.474], [1.193, 3.054, 9.602], [1.16, 4.218, 12.055], [5.731, 4.416, 12.282], [7.898, 0.536, 11.94], [8.574, 0.166, 7.316], [5.661, 8.601, 11.573], [7.752, 3.458, 7.881], [3.775, 0.588, 11.194], [7.199, 2.338, 9.01], [5.692, 2.845, 11.889], [9.059, 1.164, 11.019], [7.122, 0.737, 6.789], [2.515, 6.272, 5.687], [0.587, 4.054, 7.31], [2.275, 0.399, 11.768], [6.02, 2.076, 13.308], [3.607, 5.48, 9.74], [2.121, 0.061, 5.386], [1.067, 1.28, 5.721], [8.704, 5.936, 10.607], [4.037, 5.784, 5.21], [10.129, 0.573, 5.387], [1.523, 9.207, 9.874], [3.575, 5.255, 8.139], [0.416, 9.106, 6.811], [9.775, 2.55, 11.494], [7.108, 8.424, 6.39], [9.838, 4.868, 10.226], [5.492, 5.781, 6.024], [1.964, 9.177, 6.261], [6.582, 8.693, 10.258], [5.061, 7.048, 11.655], [1.657, 3.068, 8.026], [7.347, 8.009, 7.95], [0.277, 3.652, 10.844], [9.044, 7.518, 10.142], [6.373, 9.893, 6.231], [3.776, 8.041, 9.797], [0.353, 8.874, 15.426], [1.1, 9.837, 11.316], [0.985, 2.749, 5.012], [1.237, 5.369, 5.139], [8.489, 1.515, 9.544], [6.233, 7.219, 5.758], [6.572, 4.59, 5.698], [0.334, 4.105, 5.709], [7.951, 3.454, 15.839], [7.273, 6.02, 9.74], [2.333, 8.261, 21.167], [0.57, 3.328, 22.982], [4.082, 7.147, 21.454], [5.827, 5.741, 20.968], [1.656, 3.976, 18.254], [4.216, 1.697, 19.223], [7.586, 0.521, 22.919], [9.33, 10.366, 15.278], [4.077, 3.332, 22.981], [0.576, 0.519, 22.925], [4.075, 1.896, 21.456], [7.621, 9.612, 19.239], [0.582, 7.145, 21.461], [9.306, 0.347, 18.896], [7.573, 3.33, 22.978], [7.708, 1.767, 19.307], [7.538, 6.71, 19.358], [9.588, 1.932, 17.141], [5.294, 5.191, 14.907], [9.324, 4.48, 22.556], [8.289, 5.867, 12.158], [5.945, 0.315, 18.754], [2.32, 0.484, 20.971], [6.594, 6.007, 13.136], [4.435, 2.673, 16.049], [4.212, 8.957, 16.572], [2.323, 4.479, 22.556], [5.559, 5.668, 18.874], [5.825, 3.012, 21.161], [0.451, 8.229, 17.371], [4.074, 5.771, 22.922], [0.571, 1.894, 21.454], [4.088, 8.58, 22.982], [7.569, 8.103, 17.8], [0.601, 6.773, 19.292], [5.826, 4.481, 22.55], [7.581, 8.58, 22.98], [5.832, 8.264, 21.159], [2.415, 5.78, 18.733], [0.468, 9.645, 18.932], [9.324, 5.74, 20.975], [2.37, 0.117, 18.801], [6.129, 9.338, 17.172], [9.334, 9.732, 22.552], [9.335, 8.262, 21.167], [6.539, 1.443, 17.145], [9.277, 4.104, 18.437], [1.383, 6.446, 16.885], [0.586, 8.577, 22.988], [9.25, 7.003, 17.444], [5.681, 1.408, 15.182], [3.542, 3.004, 17.758], [7.577, 1.896, 21.45], [5.834, 9.729, 22.551], [7.635, 6.015, 14.778], [2.556, 5.175, 14.593], [5.829, 0.488, 20.968], [7.572, 5.773, 22.928], [7.581, 7.147, 21.455], [4.078, 0.521, 22.924], [2.323, 3.008, 21.17], [9.33, 0.487, 20.964], [2.318, 5.736, 20.972], [0.353, 1.733, 19.379], [2.166, 1.527, 17.495], [4.035, 6.992, 19.231], [9.146, 9.112, 13.687], [0.576, 5.769, 22.933], [2.333, 9.73, 22.556], [4.214, 9.784, 18.61], [9.324, 3.014, 21.162], [0.206, 3.022, 18.182], [0.955, 5.49, 15.487], [0.1, 4.005, 15.794], [6.239, 6.686, 17.133], [7.403, 0.082, 14.756], [3.89, 7.348, 15.454], [1.738, 5.553, 12.936], [6.446, 4.293, 17.659], [4.419, 10.401, 15.308], [2.311, 9.073, 17.335], [7.637, 9.839, 13.14], [4.037, 4.399, 19.261], [2.6, 6.588, 11.9], [6.744, 5.211, 16.046], [7.652, 2.915, 17.773], [0.137, 8.141, 13.795], [9.36, 5.855, 19.0], [6.626, 8.408, 12.883], [3.701, 5.198, 17.012], [9.079, 9.613, 17.155]]}, "structure_after_r2SCAN": {"cell_angstrom": [10.5, 10.5, 28.0], "elements": "Si O Si O O O O O O Si O O Si O O O Si O O O Si O O O Si O O O O O Si O Si Si Si Si Si Si O O O O O Si Si O O O Si O O Si O Si Si O O Si O Si O O O O Si O O O O O Si O O O O Hf O O O O Hf O O Hf O Hf Hf O O O O O Hf O Hf O Hf O Hf Hf Hf O Hf O Hf O Hf O Hf O O Hf O O Hf O Hf O O O O O O Hf Hf Hf Hf O O O O Hf O O O O O O O O O Hf O O Al Al O O O O Al O O O Al O O Al Ga Al Ga O O O", "tags": "11010110011110111000000011111010111100011100100100101001100110111001000112222112122212121111211211121212221122211211221112111221122222221111221211111111111111111111", "positions_angstrom": [[9.698, 2.949, 15.469], [10.061, 1.809, 14.406], [9.562, 9.841, 6.299], [1.034, 8.83, 12.408], [8.583, 8.67, 5.691], [0.464, 6.503, 13.92], [4.311, 2.197, 11.399], [3.155, 3.699, 7.855], [9.185, 4.072, 5.595], [3.702, 6.811, 10.718], [4.798, 10.027, 11.794], [10.274, 0.196, 10.987], [7.558, 7.693, 9.468], [2.905, 9.26, 7.587], [3.738, 0.272, 9.571], [6.51, 2.874, 10.339], [2.985, 9.393, 9.158], [1.441, 1.63, 7.29], [7.373, 2.01, 5.774], [2.531, 6.176, 7.304], [7.741, 3.559, 6.226], [5.068, 5.57, 7.584], [2.299, 7.861, 5.364], [6.284, 1.317, 8.046], [3.867, 6.086, 15.287], [1.206, 3.062, 9.603], [1.146, 4.323, 12.003], [5.792, 4.545, 12.171], [7.914, 0.613, 11.885], [8.574, 0.166, 7.316], [5.669, 8.706, 11.532], [7.752, 3.458, 7.881], [3.805, 0.698, 11.147], [7.213, 2.343, 8.98], [5.723, 2.97, 11.796], [9.077, 1.253, 10.985], [7.122, 0.737, 6.789], [2.515, 6.272, 5.687], [0.587, 4.054, 7.31], [2.318, 0.499, 11.743], [6.101, 2.222, 13.195], [3.625, 5.54, 9.73], [2.121, 0.061, 5.386], [1.067, 1.28, 5.721], [8.784, 6.014, 10.55], [4.037, 5.784, 5.21], [10.129, 0.573, 5.387], [1.546, 9.309, 9.851], [3.575, 5.255, 8.139], [0.416, 9.106, 6.811], [9.729, 2.674, 11.446], [7.108, 8.424, 6.39], [9.888, 4.941, 10.108], [5.492, 5.781, 6.024], [1.964, 9.177, 6.261], [6.618, 8.769, 10.238], [5.077, 7.146, 11.627], [1.657, 3.068, 8.026], [7.347, 8.009, 7.95], [0.278, 3.727, 10.793], [9.096, 7.587, 10.059], [6.373, 9.893, 6.231], [3.818, 8.132, 9.78], [0.45, 9.058, 15.274], [1.141, 9.947, 11.288], [0.985, 2.749, 5.012], [1.237, 5.369, 5.139], [8.513, 1.536, 9.499], [6.233, 7.219, 5.758], [6.572, 4.59, 5.698], [0.334, 4.105, 5.709], [8.193, 3.472, 15.595], [7.284, 6.096, 9.805], [2.46, 8.627, 20.955], [0.696, 3.694, 22.77], [4.208, 7.513, 21.242], [5.954, 6.107, 20.756], [1.825, 4.319, 18.135], [4.308, 2.051, 19.012], [7.713, 0.887, 22.707], [9.47, 10.552, 15.11], [4.204, 3.698, 22.768], [0.703, 0.884, 22.713], [4.202, 2.262, 21.244], [7.755, 9.975, 19.085], [0.708, 7.51, 21.248], [9.44, 0.712, 18.691], [7.7, 3.696, 22.766], [7.847, 2.154, 19.09], [7.637, 7.044, 19.151], [9.82, 2.039, 16.941], [5.307, 5.629, 14.703], [9.451, 4.846, 22.343], [8.461, 5.958, 12.121], [6.047, 0.683, 18.58], [2.447, 0.85, 20.758], [6.693, 6.144, 12.97], [4.557, 2.996, 15.846], [4.345, 9.207, 16.479], [2.45, 4.845, 22.344], [5.677, 6.027, 18.688], [5.952, 3.378, 20.948], [0.57, 8.52, 17.237], [4.201, 6.137, 22.71], [0.698, 2.26, 21.241], [4.215, 8.945, 22.77], [7.691, 8.498, 17.666], [0.719, 7.117, 19.094], [5.953, 4.847, 22.338], [7.708, 8.946, 22.768], [5.959, 8.63, 20.947], [2.535, 6.113, 18.558], [0.582, 9.982, 18.764], [9.451, 6.106, 20.763], [2.443, 0.488, 18.591], [6.255, 9.741, 17.059], [9.461, 10.098, 22.339], [9.462, 8.628, 20.955], [6.614, 1.836, 17.011], [9.479, 4.352, 18.171], [1.458, 6.701, 16.731], [0.713, 8.943, 22.776], [9.331, 7.292, 17.27], [5.794, 1.658, 15.076], [3.678, 3.357, 17.55], [7.704, 2.262, 21.237], [5.961, 10.095, 22.338], [7.717, 6.255, 14.644], [2.588, 5.39, 14.478], [5.956, 0.853, 20.756], [7.699, 6.139, 22.715], [7.708, 7.513, 21.243], [4.205, 0.887, 22.712], [2.45, 3.374, 20.958], [9.457, 0.853, 20.752], [2.445, 6.102, 20.76], [0.516, 2.071, 19.178], [2.207, 1.948, 17.288], [4.161, 7.346, 19.022], [9.155, 9.192, 13.619], [0.702, 6.135, 22.72], [2.46, 10.096, 22.344], [4.299, 10.141, 18.457], [9.45, 3.38, 20.95], [0.48, 3.252, 17.827], [1.008, 5.664, 15.409], [0.352, 4.068, 15.78], [6.186, 7.198, 16.952], [7.519, 0.283, 14.678], [3.816, 7.688, 15.281], [1.715, 5.681, 12.847], [6.674, 4.763, 17.384], [4.523, 10.662, 15.232], [2.412, 9.402, 17.174], [7.657, 9.944, 13.104], [4.223, 4.729, 19.066], [2.594, 6.705, 11.827], [6.663, 5.793, 15.897], [7.82, 3.299, 17.5], [0.143, 8.239, 13.713], [9.488, 6.106, 18.763], [6.645, 8.512, 12.838], [3.82, 5.532, 16.831], [9.212, 9.873, 17.005]]}, "run_times": ["melt and quench of 2 cells with the learned potential PET-MAD, 64 runs (164 atoms): 2,020 to 6,448 s each on 4 vCPUs (AMD EPYC, Intel Xeon).", "r²SCAN relaxation, 128 runs (164 atoms): 102 to 666 s each on 16 vCPUs (AMD EPYC, Intel Xeon).", "HSE06 single point, 4 runs (164 atoms): 408 to 1,128 s each on 16 vCPUs (AMD EPYC, Intel Xeon)."]}